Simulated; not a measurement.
{"formula": "Ta2Si2O8(SO4)", "space_group": "Cc", "property": "effective masses", "method": {"name": "r²SCAN without spin–orbit coupling or phonons, as the bare bands' conductivity masses, averaged over each edge's carriers at 300 K", "program": "The DFT code and BoltzTraP2 26.3.1"}, "notes": ["A carrier's mass is the harmonic mean over directions.", "The distance to the next band is the least at one k-point, among the states within 0.1 eV of the edge.", "Spin–orbit coupling on its heavy atoms can change the masses markedly.", "Values are capped at 50 mₑ. A heavier mass is only rough, and the interpolation's noise can make it far too light.", "Coordinates of k are in the reciprocal axes of the conventional cell.", "The remaining notes are on the crystal's structure and ground state.", "In a wide-gap oxide of Ti, V, Nb, Ta, Mo or W, the gap in r²SCAN is typically 0 to 15% below the measured edge of absorption, by our tests.", "With spin–orbit coupling a gap in r²SCAN is usually too narrow, so it needn't be nearer the real one than the gap without."], "caution": "Some of these results are doubtful; see the notes after them.", "values": {"electron_mass_mₑ": 6.0, "electron_masses_by_direction_mₑ": {"at 14° from a": 4.6, "at 14° from the normal to the ab plane": 5.5, "along b": 10}, "electron_density_of_states_mass_mₑ": 7.9, "effective_density_of_conduction_states_at_300_K_per_cm3": 5.6e+20, "conduction_bottom_at": "near k = (0.42, 0, −0.26)", "distance_to_the_next_conduction_band_eV": 0.02, "hole_mass_mₑ": 4.4, "hole_masses_by_direction_mₑ": {"along c": 2.0, "along b": 5.8, "normal to the bc plane": "over 50"}, "hole_density_of_states_mass_mₑ": 6.1, "effective_density_of_valence_states_at_300_K_per_cm3": 3.8e+20, "valence_top_at": "zone-boundary point k = (1, 0, 0)", "distance_to_the_next_valence_band_eV": 0.16}, "structure": {"cell": {"a": 15.295, "b": 8.789, "c": 9.108, "beta": 125.2}, "sites": [["Ta", "4a", 0, 0.2338, 0], ["Ta", "4a", 0.2235, 0.2521, 0.661], ["Si", "4a", 0.1112, 0.0331, 0.8299], ["Si", "4a", 0.2488, 0.3907, 0.3332], ["S", "4a", 0.4671, 0.1056, 0.8317], ["O", "4a", 0.0338, 0.1404, 0.8558], ["O", "4a", 0.0303, 0.0684, 0.1513], ["O", "4a", 0.0641, 0.3307, 0.4928], ["O", "4a", 0.137, 0.326, 0.1612], ["O", "4a", 0.1807, 0.0779, 0.4996], ["O", "4a", 0.183, 0.139, 0.795], ["O", "4a", 0.2527, 0.3625, 0.5123], ["O", "4a", 0.2539, 0.4286, 0.8042], ["O", "4a", 0.3489, 0.3037, 0.3547], ["O", "4a", 0.3766, 0.1807, 0.8228], ["O", "4a", 0.4591, 0.0581, 0.3514], ["O", "4a", 0.4605, 0.1338, 0.6683]], "relaxed_in": "r²SCAN", "starting_structure": "a calculated one from the Materials Project"}, "ground_state": {"method": "r²SCAN", "program": "dft", "energy_above_hull_meV_per_atom": 0, "magnetic_order": "none"}, "notes_on_the_results": {"notes": ["Holes, whose edge lies at the zone-boundary point k = (1, 0, 0): 1.98 mₑ along c, 5.78 along b and 110 normal to the bc plane, with a harmonic mean of 4.37. Their density-of-states mass, with all bands and valleys, is 6.08 mₑ. At the edge's own wavevector, the next band lies 0.37 eV lower. Among the states within 0.1 eV of the edge, that vertical distance falls to about 0.16 eV."], "on_the_method": {"known_error": "We have no test on bands as narrow as its electrons' and holes', whose masses depend strongly on the functional, and whose real carriers often hop as small polarons."}}, "run_times": {"this_property": ["r²SCAN single point with band energies, 6 runs (34 atoms, 3×3×3 k-mesh): from 22 s (bands at 12 k-points) to 1.8 min (bands at 271 k-points) on 16 vCPUs (AMD EPYC), summing to 7.3 min.", "r²SCAN single point with band energies (34 atoms, 3×3×3 k-mesh, bands at 1 k-point): 25 s on 4 vCPUs (AMD EPYC).", "BoltzTraP2, band interpolation and Boltzmann transport (34 atoms, 9 bands, 540 irreducible k-points): 25 s on 4 vCPUs (AMD EPYC).", "Together these used 2.0 vCPU-hours."]}}